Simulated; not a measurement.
{"formula": "Ba2CoAuN", "space_group": "P4/mmm", "property": "surface energy and work function", "of": {"face": "(1 0 0)", "termination": "half a plane of BaAu, with BaCoN at 2.88 Å beneath it as cut"}, "method": {"name": "r²SCAN on a slab", "program": "dft", "known_error": "In our r²SCAN tests on four faces of Fe and Ni, work functions were 0.25 to 1.0 eV too low, and Fe's mean surface energy matched measurement; other magnets' are untested."}, "notes": ["The slab was started in the crystal's magnetic order, and no other was tried at the face.", "The surface stress is rough: in our test on one face of a metal, it went from 0.8 to 1.9 N/m with the mesh and the thickness.", "The moments are sizes, for each element's outermost atoms, however deep those lie. Each is within a sphere whose radius is about 0.4 of its atom's shortest bond, so a change in that bond at the face changes the value by that alone.", "The cut leaves half of one plane on each side, and a face that ends in a whole plane can have very different values.", "The cut breaks 19.4 Ba–Au (3.39 Å), 9.7 Ba–Co (3.39 Å), 4.8 Au–Au (3.58 Å) and 4.8 Ba–N (2.88 Å) bonds per nm², for the two new faces together.", "The slab is bare and stoichiometric. A learned potential (PET-OMat) chose its cut and starting positions, from which r²SCAN relaxed it. A reconstruction may have been missed, and no other thickness was tried.", "The values leave out spin–orbit coupling.", "The remaining notes are on the crystal's structure and ground state.", "r²SCAN can give a metal moments that are too large, or that the real one lacks, and can choose the wrong order."], "caution": "Some of these results are doubtful; see the notes after them.", "values": {"surface_energy_J_per_m2": 0.66, "work_function_eV": 2.11, "tensile_surface_stress_averaged_over_directions_N_per_m": 0.8, "outer_atoms_move_out_from_slab_middle_A": {"Ba": -0.23, "Au": -0.12}, "moment_within_spheres_of_topmost_atoms_μB": {"Co": 1.42}, "their_moment_within_spheres_in_the_crystal_μB": {"Co": 1.39}}, "structure": {"cell": {"a": 5.769, "c": 3.579}, "sites": [["Ba", "2e", 0, 0.5, 0.5], ["Co", "1a", 0, 0, 0], ["Au", "1c", 0.5, 0.5, 0], ["N", "1b", 0, 0, 0.5]], "relaxed_in": "r²SCAN", "starting_structure": "a calculated one from the Alexandria database", "slab": {"atoms": 20, "thickness_A": 11.5, "surface_cell": {"a": 5.77, "b": 7.16, "gamma": 90.0}}}, "ground_state": {"method": "r²SCAN", "program": "dft", "energy_above_hull_meV_per_atom": 35, "magnetic_order": "antiferromagnetic"}, "notes_on_the_results": {"notes": ["Those differ slightly, which adds to the error of any difference between the runs, and can by itself fail a check.", "Another cut of this face gives 0.64 J/m², as the mean of its two sides."]}, "run_times": {"this_property": ["The learned potential PET-OMat, first guess at the structure, which DFT may not use (10 atoms): 13 s on 4 vCPUs (Intel Xeon).", "The learned potential PET-OMat, screening and relaxations of candidate slabs, 3 runs (at most 96 atoms): from 54 s (1 face) to 5.8 min (12 faces) on 16 vCPUs, summing to 7.7 min.", "r²SCAN relaxation in a fixed cell, 5 runs (spin-polarised, cell with vacuum): from 27 s (20 atoms, 42 k-points, 4 steps) to 5.0 min (40 atoms, 28 k-points, 7 steps) on 16 vCPUs, summing to 9.8 min.", "r²SCAN single point, 8 runs (spin-polarised): from 22 s (10 atoms, 960 k-points) to 2.9 min (20 atoms, 80 k-points, cell with vacuum) on 16 vCPUs, summing to 12 min.", "r²SCAN single point (30 atoms, 56 k-points, spin-polarised, cell with vacuum): 13 min on 16 vCPUs (Intel Xeon).", "Together these used 12 vCPU-hours.", "These runs were for 5 cuts of its faces together."]}}